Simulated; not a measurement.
{"formula": "CsK2Cd2Cl7", "space_group": "I4/mmm", "property": "Bader charges", "method": {"name": "r²SCAN+rVV10, with Bader's analysis of the density", "program": "our DFT code", "known_error": "In our tests on over 100 crystals, our DFT code's and VASP's mean charges of an element differed by 0.01 e in the median, and by about 0.3 e at most, in perchlorates, where our DFT code's match a calculation with all the electrons."}, "notes": ["A Bader charge is not an oxidation state: in a salt it's usually smaller, and in an alloy it also counts how the atoms share the space.", "Our own script averages the atoms' charges, and gives any maximum of the density on a bond between two like atoms of a non-metal or metalloid to those atoms.", "The remaining notes are on the crystal's structure and ground state.", "The gap of a halide in r²SCAN+rVV10 is typically 25 to 35% too narrow, by our tests."], "structure": {"cell": {"a": 5.193, "c": 25.756}, "sites": [["Cs", "2a", 0, 0, 0], ["K", "4e", 0, 0, 0.1804], ["Cd", "4e", 0, 0, 0.3969], ["Cl", "2b", 0, 0, 0.5], ["Cl", "4e", 0, 0, 0.2982], ["Cl", "8g", 0, 0.5, 0.1002]], "relaxed_in": "r²SCAN+rVV10", "starting_structure": "a calculated one from the Alexandria database"}, "values": {"mean_charges_e": {"Cs": 0.88, "K": 0.89, "Cd": 1.23, "Cl": -0.73}, "mean_basin_volumes_Å3": {"Cs": 36.0, "K": 23.0, "Cd": 15.2, "Cl": 32.4}}, "ground_state": {"method": "r²SCAN+rVV10", "program": "our DFT code", "energy_above_hull_meV_per_atom": 25, "magnetic_order": "none"}, "notes_on_the_results": {"notes": ["The basins leave out 2% of the cell, where the density is under 0.001 electrons per bohr³."]}, "run_times": {"this_property": ["Our DFT code, r²SCAN+rVV10 single point with Bader charges (12 atoms, 100 k-points): 31 s on 4 vCPUs (Intel Xeon)."]}}